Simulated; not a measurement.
{"formula": "Sr2MgMoO6", "space_group": "I4/m", "property": "point defect", "of": {"defect": "Sr on Mg's site"}, "method": {"name": "r²SCAN supercell at one k-point, searched from several starting structures in PBEsol, relaxed in VASP, given its energies by single points in our DFT code, corrected for its size, and set against HSE06's band edges", "program": "VASP 6.6.1 for the supercells' structures, with our DFT code for their energies, our DFT code for the band edges and the permittivity, and pydefect 0.10.1 for the correction", "known_error": "This sort of defect wasn't checked systematically, but donors' levels deeper than 0.1 eV were 0.4 eV from measured ones on average, and anion vacancies' 0.6 eV, and localised holes were up to 0.8 eV too deep; formation energies were 0.5 eV off for Schottky and Frenkel pairs, nearly all in halides, and a like calculation of neutral oxygen vacancies was 0.8 eV off. All those tests but the oxygen vacancies' had VASP's energies for the supercells, and not our DFT code's. The cells weren't relaxed again in our DFT code, which would usually change the energies only slightly. A capture's relaxation and emission peak are more sensitive to that."}, "notes": ["Charges from +4 to −2 were calculated, in a supercell of 60 atoms whose images lie 9.6 Å apart. There, at one mean-value k-point, away from Γ, VASP relaxed 23 defect structures with PBEsol, and then, with r²SCAN, the best at each charge that the defect held. A relaxation stops, often at its first step in the second functional, once it is predicted to gain under 4 meV more in the first or 8 meV in the second, and that gain is counted. One that runs out of steps may have up to 50 meV left. The size correction (after Kumagai and Oba) uses a static permittivity of 21 to 25 by axis.", "O₂ is taken as no richer than at 1000 K and 1 bar, and all else is at 0 K.", "An electron that might trap itself beside it wasn't sought. Only the nearest neighbours are listed, so longer bonds may be left out. In such a compound of Mo, HSE06's gap may be too wide as well as too narrow, and the levels' depths err with it. The edges' error also passes into the formation energies of charged states, and of those with a shallow or localised carrier.", "The remaining notes are on the crystal's structure and ground state.", "A measured crystal that otherwise matches it is reported with a distortion to a lower symmetry, which the calculated one lacks.", "The gap in r²SCAN is typically 20 to 30% too narrow, by our tests."], "caution": "Some of these results are doubtful; see the notes after them.", "values": {"host_band_gap_eV": 3.54, "stable_charges": null, "transition_levels": [{"charges": "+1/0", "above_valence_band_eV": 0.99, "below_conduction_band_eV": 2.56, "kind": "hole localised at the defect"}], "formation_energy_with_fermi_level_at_valence_band_top_eV": {"+2": null, "+1": 1.13, "0": 2.12}, "formation_energy_with_fermi_level_in_mid_gap_eV": 2.12, "growth_for_these_energies": {"favours_the_defect": "most", "chemical_potentials_from_elements_at_0_K_eV": {"Sr": -4.85, "Mg": -5.1}, "in_equilibrium_with": ["solid Sr₃MoO₆ (structure by analogy)"]}, "opposite_growth": {"chemical_potentials_from_elements_at_0_K_eV": {"Sr": -3.0, "Mg": -2.54}, "in_equilibrium_with": ["solid MgO from the Materials Project", "solid SrMoO₄ from the Materials Project"], "adds_to_formation_energy_eV": 0.71}, "unpaired_electrons": {"+1": 1, "0": 0}, "capture_of_a_carrier": {"charge_before": 1, "captures": "electron", "zero_phonon_line_eV": 2.56, "relaxation_energy_eV": 1.32, "mean_phonon_energy_meV": 56, "huang_rhys_factor": 23.4, "classical_barrier_to_nonradiative_capture_eV": 0.29, "emission_peak_if_radiative_eV": 1.24, "emission_width_at_300_K_eV": 0.72}}, "structure": {"cell": {"a": 5.559, "c": 7.96}, "sites": [["Sr", "4d", 0, 0.5, 0.25], ["Mg", "2a", 0, 0, 0], ["Mo", "2b", 0, 0, 0.5], ["O", "4e", 0, 0, 0.259], ["O", "8h", 0.2239, 0.2946, 0]], "relaxed_in": "r²SCAN", "starting_structure": "a calculated one from the Materials Project"}, "ground_state": {"method": "r²SCAN", "program": "our DFT code", "energy_above_hull_meV_per_atom": 0, "magnetic_order": "none"}, "notes_on_the_results": {"notes": ["Aligned by the mean electrostatic potential, HSE06's valence-band top lies 0.73 eV below r²SCAN's, and its conduction-band bottom 0.24 eV above r²SCAN's, whose gap is 2.57 eV with the supercell's settings. Unless it is said below, a deep level stays put while those edges move, so its depth changes by that edge's shift.", "The formation energies and levels are from single points in our DFT code with r²SCAN, at the same k-point, on the structures that VASP relaxed: the perfect cell's and the defect's at charges of +3, +2, +1 and 0, and also as the trapped hole distorts it. The elements' energies are our DFT code's too, as the chemical potentials are. The structures, the spins, the orbitals that decide which states count and the relaxation that follows a capture are VASP's. So are r²SCAN's own gap and band edges above, and the energy by which the perfect crystal traps a carrier, which therefore compares only roughly with the energies here.", "At the level (+1/0) the hole is localised on a single O (one with 1 Mg, 1 Mo and 4 Sr neighbours). Its energy is taken from the orbital that it empties, in the distorted cell with that orbital filled, since r²SCAN would spread it out, and moves with the valence-band top from r²SCAN to HSE06.", "At a charge of 0, it has 6 O at 2.27 Å, where Mg had 6 O at 2.06 Å. At a charge of +1 the defect has the localised hole. 61% of its orbital is on one O, with 23% on another O nearby. The first O's bond to Mo, of 1.92 Å, lengthens by 0.15 Å, its bond to Mg, of 2.04 Å, hardly changes, and its 4 bonds to Sr, of 2.42 to 3.17 Å, lengthen by between 0.01 and 0.06 Å. Farther out, one O at 2.55 Å moves most, by 0.35 Å inwards.", "At a charge of +2 it or the atoms near it can rearrange, but the best such structure that was found didn't come out stable: it has 6 O at 2.21 to 2.37 Å, where Mg had 6 O at 2.06 Å, and lies 0.3 Å off the site, and one O atom has moved 1.7 Å off its site, and two O have formed a bond of 1.49 Å.", "At a charge of +1 the defect can capture an electron from the conduction-band bottom, which frees 2.56 eV. The atoms then move, by 4.5 amu^½ Å in mass-weighted distance, and give 1.32 eV to phonons, so the emission peaks at 1.24 eV. Of that relaxation, 0.36 eV is the correction for the cell's size, mostly for the ions' polarisation beyond it. The motion and its forces are only those within the cell. By the forces that set off that motion, the phonons' mean energy is 56 meV, and so the Huang–Rhys factor is 23. That makes the band 0.64 eV wide at half its height in the cold, and 0.72 eV at 300 K. The two states' parabolas cross 0.29 eV up, which is the classical barrier to capture without light. Any error in HSE06's gap passes into these energies. Stiff modes rule the phonons' mean energy, so the Huang–Rhys factor is a lower bound. The electron is taken from its band's edge, though by this method it first traps itself in this crystal, by 0.33 eV, which would lower the zero-phonon line by as much. In our tests in GaN, this method's emission peaks were 0.15 to 0.9 eV too low.", "Where this defect's charge is +2, an atom has left its site, or a carrier lies some way off, so the defect has no clear centre. The size correction's point charge is then put at whichever of several places, among the defect's parts, makes the correction largest. One point charge describes so extended a defect only roughly, so that energy and its levels are less sure.", "A state at a charge of +3 isn't counted, since this method can't put a further, loosely held hole on the same footing as the trapped first one.", "By this method a hole also traps itself in the perfect crystal, by 0.55 eV, so no more than the rest of its depth binds it to the defect.", "At one or more charges, the potentials at the distant atoms, on which the correction for the supercell's size is aligned, disagree among themselves. So that correction is unusually uncertain there, and the values that it's likeliest to spoil aren't given.", "With two or more holes, this defect may have a lower structure than the search found, since the atoms around it can then bond or move in more ways than were tried. So the values that this is likeliest to change aren't given, and the others are for the structures that were found."]}, "run_times": {"this_property": ["Our DFT code, r²SCAN single point, 7 runs: from 7 s (10 atoms, 4×4×4 k-mesh) to 52 s (60 atoms, 1 k-point, spin-polarised, charged cell) on 4 vCPUs, summing to 3.5 min.", "Our DFT code, HSE06 single point with band energies (10 atoms, 4×4×4 k-mesh, bands at 3 k-points): 27 s on 16 vCPUs (AMD EPYC).", "Our DFT code, r²SCAN single point with band energies, 2 runs (10 atoms, 6×6×6 k-mesh): 8 s (bands at 4 k-points) and 20 s (bands at 16 k-points) on 4 vCPUs.", "Our DFT code, r²SCAN DFPT Γ-point phonons, permittivity and Born charges with their ground state (10 atoms, 5×5×5 k-mesh, further k-points of its own for the field's response): 13 s on 16 vCPUs (AMD EPYC).", "pydefect, finite-size charge corrections, 30 runs: 1 to 3 s each on 4 vCPUs, summing to 62 s.", "Its runs, timed or not, include those on the perfect crystal, and any on an element, but not those behind its hull of competing phases."]}}